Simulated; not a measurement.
{"formula": "NaSbP2S6", "space_group": "P2_1/c", "property": "band gap under pressure", "method": {"name": "r²SCAN, from cells of slightly less and more volume with the shape and atoms relaxed, at 0 K", "program": "dft", "known_error": "In our tests of r²SCAN on nine mostly stiff crystals without moments, the gap's dE/d ln V was on average 1.0 eV from the measured one and its dE/dP 7 meV per GPa, though a soft crystal's error per GPa can be many times that."}, "notes": ["The slopes leave out spin–orbit coupling, which can change them.", "The remaining notes are on the crystal's structure and ground state.", "The gap in r²SCAN is typically 20 to 30% too narrow, by our tests."], "caution": "Some of these results are doubtful; see the notes after them.", "structure": {"cell": {"a": 11.386, "b": 7.312, "c": 11.785, "beta": 109.06}, "sites": [["Na", "4e", 0.0949, 0.1127, 0.3805], ["Sb", "4e", 0.3639, 0.655, 0.6779], ["P", "4e", 0.252, 0.1227, 0.7024], ["P", "4e", 0.2555, 0.5993, 0.3345], ["S", "4e", 0.0776, 0.2108, 0.6334], ["S", "4e", 0.1569, 0.6942, 0.7239], ["S", "4e", 0.1858, 0.502, 0.4562], ["S", "4e", 0.3193, 0.5098, 0.0817], ["S", "4e", 0.3738, 0.192, 0.3043], ["S", "4e", 0.4345, 0.6932, 0.3907]], "relaxed_in": "r²SCAN", "starting_structure": "a calculated one from the Materials Project"}, "values": {"gap_slope_with_pressure_meV_per_GPa": null, "gap_slope_with_log_volume_eV": 1.15, "least_direct_gap_slope_with_log_volume_eV": 0.56, "hydrostatic_bulk_modulus_GPa": null}, "ground_state": {"method": "r²SCAN", "program": "dft", "energy_above_hull_meV_per_atom": 0, "band_gap_eV": 2.32, "band_gap_with_spin_orbit_eV": 2.26, "magnetic_order": "none"}, "notes_on_the_results": {"notes": ["With 2% less and more volume (steps of 0.02 in ln V), and the shape and atoms relaxed, the pressure changes by +0.43 and −0.36 GPa, which is a bulk modulus of 19.6 GPa. Each 1% of volume changes a by 0.25%, b by 0.33% and c by 0.40%, and the angles too. Since layers, chains and molecules are too easily squeezed without dispersion forces, that modulus can't be trusted, and nor can a slope per GPa, so neither counts as a result.", "The r²SCAN gap changes by −22 meV when squeezed and by +24 meV when stretched, so dE/d ln V is 1.15 eV and dE/dP is −58.5 meV per GPa.", "The least direct gap changes by −12 meV when squeezed and by +10 meV when stretched, so its dE/d ln V is 0.56 eV and its dE/dP is −28.5 meV per GPa.", "A slope of under 1 eV in the volume is within the method's error, so even its sign is unsure."]}, "run_times": {"this_property": ["r²SCAN relaxation in a fixed cell, 9 runs (40 atoms, 48 k-points): from 26 s (1 step) to 1.9 min (8 steps) on 16 vCPUs, summing to 11 min.", "r²SCAN single point with band energies, 3 runs (40 atoms, 12 k-points, bands at 35 k-points): 25 to 36 s each on 16 vCPUs (AMD EPYC), summing to 88 s.", "Together these used 3.4 vCPU-hours."]}}